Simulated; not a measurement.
{"formula": "Hf2NiPd3", "space_group": "P4mm", "property": "orbital make-up of the electronic states", "method": {"name": "r²SCAN, with Löwdin's projections of the states", "program": "our DFT code", "known_error": "In our tests on 61 crystals, our DFT code and VASP agreed within 0.05 eV on a centre and 1 point on a share nine times in ten, but another choice of orbitals often changes a share by 10 to 60% of itself, and typically moves a centre by 0.1 eV, or by 0.3 for an early metal's d and 0.7 for a metal's p."}, "notes": ["Our DFT code projects the states on free atoms' orbitals, made orthogonal by Löwdin's method, and our own script averages over energy, so counts and shares are approximate.", "A shell's centre is the mean energy of the middle 80% of its filled states, over all its element's atoms, and its marks are the means around their 10% and 90% points. Its count includes its share of the bonds, so a formally empty shell has one too.", "Energies are from the Fermi level, and states are counted down to −12 eV, or −17 for Hf 5d. A shell may have gaps between its marks, so its centre is a mean and needn't be a level. Weight in a distant band can pull a mark far out, and the centre too.", "Densities of states are of both spins, and are converged to about 5%, except beside narrow peaks and in dips. Those at the Fermi level are averaged over about 0.1 eV, so beside a steep edge they take in its tail.", "The rest of the states lies in shells that aren't named, such as most elements' outer s, or in no orbital, as between the atoms. Most metals' empty p shells aren't projected on, so their neighbours' counts and shares take in part of that weight.", "These states are calculated without spin–orbit coupling, which would split Hf 5d."], "structure": {"cell": {"a": 3.354, "c": 8.61}, "sites": [["Hf", "1a", 0, 0, 0], ["Hf", "1b", 0.5, 0.5, 0.4839], ["Ni", "1a", 0, 0, 0.3327], ["Pd", "1a", 0, 0, 0.649], ["Pd", "1b", 0.5, 0.5, 0.167], ["Pd", "1b", 0.5, 0.5, 0.8354]], "relaxed_in": "r²SCAN", "starting_structure": "a calculated one from the Open Quantum Materials Database"}, "values": {"filled_shells": {"Hf 5d": {"electrons_per_atom": 2.9, "centre_eV": -2.59, "lower_mark_eV": -4.8, "upper_mark_eV": -0.3}, "Ni 3d": {"electrons_per_atom": 8.9, "centre_eV": -1.34, "lower_mark_eV": -2.9, "upper_mark_eV": -0.6}, "Pd 4d": {"electrons_per_atom": 9.2, "centre_eV": -3.3, "lower_mark_eV": -4.7, "upper_mark_eV": -1.5}}, "states_at_the_fermi_level_per_eV_per_atom": 0.64, "mean_states_per_eV_per_atom_in_ranges_from_the_fermi_level": {"−1.5 to 0 eV": 1.26, "−0.3 to 0 eV": 0.71, "0 to 0.3 eV": 0.47, "0 to 1.5 eV": 0.36}, "shares_at_the_fermi_level_percent": {"Hf 5d": 47, "Pd 4d": 13, "Ni 3d": 13, "the rest": 28}, "states_at_the_fermi_level_per_eV_per_atom_of_its_element": {"Hf 5d": 0.9, "Ni 3d": 0.49, "Pd 4d": 0.17}}, "ground_state": {"method": "r²SCAN", "program": "our DFT code", "energy_above_hull_meV_per_atom": 66, "magnetic_order": "none"}, "notes_on_the_results": {"notes": ["Within 1.5 eV of the Fermi level the density of states, per eV and atom and averaged over about 0.1 eV, is highest (2.09) at −1.10 eV. It stays above half of that from −1.43 to −0.63 eV. Within 1.5 eV of the Fermi level it is lowest (0.30) at +0.50 eV."]}, "run_times": {"this_property": ["Our DFT code, r²SCAN single point with density of states (6 atoms, 484 k-points, 3,200-point k-mesh for the density of states): 1.7 min on 4 vCPUs (Intel Xeon)."]}}